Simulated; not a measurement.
{"material": "amorphous Zr₇₆Y₁₆La₈ oxide", "family": "amorphous high-κ oxides", "design": {"base": "Zr", "second": "La", "second_percent": 8, "third": "Y", "third_percent": 16, "fourth": null, "fourth_percent": 0, "nitrogen": 0}, "nominal_atomic_percent": {"La": 2.78, "O": 65.28, "Y": 5.56, "Zr": 26.39}, "method": "One cell of this glass, which learned potentials quenched from the melt and DFT then relaxed. One cell's values scatter about the glass's. Springs kept the hot anions from pairing. So fast a quench leaves more disorder than a real glass has, and the composition may really crystallise or unmix. VASP then calculated the cells in r²SCAN+rVV10 at one k-point, without spin. A cell counts as relaxed if no force is over 0.15 eV/Å. A learned potential proposes how the ions follow a strain or a field, and directions in which it slides are pinned. That can leave one cell's modulus a fifth too high. The moduli are Voigt's averages, an upper bound. Neighbours are counted within 1.32 times the cation's usual distance to its three nearest anions, and their means are over the cations. The mean bond length averages each kind of bond's median. The formation energy is from the elements' crystals and molecules, whose runs had their own cutoff and k-meshes, with no correction. The electrons' responses are plain r²SCAN's. The spectrum is of independent electrons on a finer mesh, with the empty bands raised by HSE06's shift. Tauc's line is fitted where α is 30,000 to 200,000 per cm, and no gap is given where it ends well below the cells' lowest transitions. The index is at 633 nm, from ε∞ in a finite field, with that spectrum's dispersion.", "check_against_measurements": {"summary": "Against measurements on dense films and bulk glasses of oxides and oxynitrides, this method's mean error, and its root-mean-square error in a change, were: density 1% low and 5% (45 cases); Young's modulus 18% low and 21% (29 cases); index 1% high and 3% (34 cases); dielectric constant κ 3% low and 37% (76 cases); Tauc gap 13% low and 23% (31 cases, and 1 with no value). Over amorphous materials of all sorts, they were 1% high and 2% for 50 bond lengths, and 1% high and 13% for 53 coordination numbers. No formation energy or thermal conductivity was compared.", "properties": {"density": {"bar": "met", "least_change_taken_as_resolved": "12%"}, "Young's modulus": {"bar": "missed, with an error in a change of 21% (23% among films), against a bar of 11% and 64% for predicting no change", "least_change_taken_as_resolved": "26%"}, "refractive index": {"bar": "missed, with an error in a change of 4.1% among films, against a bar of 3.5% and 19% for predicting no change", "least_change_taken_as_resolved": "7%"}, "dielectric constant κ": {"bar": "missed, with an error in a change of 37% (45% among films), against a bar of 15% and 90% for predicting no change", "least_change_taken_as_resolved": "57%"}, "Tauc gap": {"bar": "missed, with an error in a change of 23%, against a bar of 9% and 39% for predicting no change", "least_change_taken_as_resolved": "26%"}, "mean bond length": {"bar": "missed, with an error in a change of 2.7% among films, against a bar of 2% and 22% for predicting no change", "least_change_taken_as_resolved": "4%"}, "mean coordination number": {"bar": "missed, with an error in a change of 13% (15% among films), against a bar of 10% and 69% for predicting no change", "least_change_taken_as_resolved": "17%"}}}, "known_limit": "In the comparison with measurements, five of nine films with much La or Zr had a calculated κ of 1.6 to 1.8 times the measured one, though two of LaLuO₃ had a third too little. So a rise in κ that comes from adding either may not be real.", "atoms_in_the_cell": {"La": 3, "O": 64, "Y": 5, "Zr": 26}, "density_g_per_cm3": 5.612, "youngs_modulus_gpa": 133.128, "mean_coordination": 6.647, "mean_bond_length_angstrom": 2.207, "formation_energy_ev_per_atom": -3.728, "bulk_modulus_gpa": 116.874, "shear_modulus_gpa": 50.806, "failures": [], "structure_from_the_learned_potential": {"cubic_cell_side_angstrom": 10.816, "positions_angstrom": {"La": [[6.27, 7.652, 2.68], [10.415, 3.158, 8.629], [3.347, 2.216, 3.886]], "O": [[2.764, 10.247, 3.331], [8.034, 9.36, 2.488], [7.274, 10.814, 6.22], [5.305, 7.756, 8.634], [10.207, 8.637, 4.08], [8.154, 1.325, 1.29], [0.232, 4.865, 10.351], [5.335, 2.232, 1.722], [4.845, 9.115, 6.139], [8.426, 4.58, 9.153], [6.667, 5.396, 3.355], [10.043, 3.288, 3.25], [6.222, 5.275, 10.445], [0.31, 0.458, 3.64], [2.201, 5.96, 0.769], [10.775, 7.579, 7.05], [7.82, 4.117, 1.418], [1.573, 9.658, 5.921], [3.587, 0.879, 6.026], [6.078, 2.053, 4.297], [2.281, 6.932, 8.951], [4.796, 6.209, 5.86], [4.692, 8.437, 0.444], [10.127, 4.678, 6.927], [1.75, 7.767, 3.65], [3.22, 9.953, 8.459], [7.046, 5.71, 7.119], [5.393, 10.186, 3.014], [2.25, 2.395, 9.769], [4.349, 1.693, 8.452], [3.105, 0.87, 0.822], [1.65, 5.289, 5.092], [4.2, 7.705, 3.56], [0.241, 2.128, 0.632], [6.414, 10.61, 8.63], [2.104, 9.352, 0.957], [9.711, 10.181, 6.267], [8.724, 6.563, 1.913], [7.265, 8.093, 4.998], [0.087, 7.852, 1.346], [6.626, 2.934, 6.975], [4.74, 6.064, 1.6], [8.85, 1.219, 8.803], [3.801, 3.649, 6.075], [6.29, 2.624, 9.911], [3.897, 3.923, 0.295], [8.372, 0.804, 3.853], [0.59, 9.047, 9.446], [5.709, 0.057, 0.297], [1.979, 3.706, 2.458], [7.24, 7.642, 0.284], [1.04, 1.117, 7.752], [2.505, 7.408, 6.256], [4.419, 4.201, 3.436], [8.235, 9.819, 10.156], [10.033, 5.784, 4.428], [8.095, 3.865, 4.877], [7.816, 8.287, 7.809], [9.809, 2.118, 6.082], [4.49, 4.976, 8.394], [1.765, 4.11, 7.72], [9.53, 7.031, 10.0], [1.468, 2.419, 5.371], [10.411, 10.394, 1.245]], "Y": [[1.257, 0.197, 10.433], [5.84, 4.368, 5.209], [4.155, 6.292, 10.255], [2.93, 5.846, 2.942], [9.089, 6.389, 7.813]], "Zr": [[3.939, 9.985, 1.518], [1.709, 3.787, 0.524], [6.101, 7.508, 6.698], [3.315, 8.9, 4.808], [7.447, 1.04, 10.257], [0.776, 6.946, 10.469], [4.71, 10.752, 7.377], [6.188, 8.951, 9.971], [8.514, 9.587, 4.559], [8.406, 10.204, 7.826], [8.643, 4.916, 3.18], [10.792, 3.909, 5.213], [4.293, 2.051, 10.491], [2.721, 2.372, 7.414], [1.741, 8.651, 7.849], [7.797, 1.98, 5.606], [0.508, 0.603, 5.818], [5.651, 4.302, 1.725], [6.586, 0.906, 2.679], [3.067, 5.449, 6.852], [10.004, 1.499, 2.25], [8.149, 5.673, 0.091], [0.513, 7.162, 5.163], [6.389, 4.232, 8.522], [0.89, 9.406, 2.649], [9.085, 8.633, 0.881]]}}, "structure_relaxed_by_dft": {"cubic_cell_side_angstrom": 10.8, "positions_angstrom": {"La": [[6.247, 7.619, 2.672], [10.403, 3.146, 8.623], [3.339, 2.191, 3.845]], "O": [[2.749, 10.257, 3.3], [7.974, 9.378, 2.483], [7.181, 0.004, 6.256], [5.301, 7.683, 8.634], [10.182, 8.639, 4.066], [8.124, 1.339, 1.312], [0.236, 4.87, 10.321], [5.308, 2.204, 1.743], [4.875, 9.091, 6.115], [8.417, 4.574, 9.145], [6.652, 5.366, 3.355], [10.026, 3.291, 3.263], [6.212, 5.256, 10.433], [0.313, 0.474, 3.629], [2.198, 5.964, 0.77], [10.766, 7.579, 7.046], [7.825, 4.108, 1.418], [1.541, 9.627, 5.879], [3.603, 0.851, 5.948], [6.08, 2.046, 4.303], [2.283, 6.924, 8.923], [4.778, 6.172, 5.852], [4.672, 8.408, 0.441], [10.107, 4.681, 6.928], [1.752, 7.78, 3.634], [3.359, 9.904, 8.337], [7.036, 5.669, 7.104], [5.345, 10.166, 3.047], [2.24, 2.397, 9.732], [4.356, 1.68, 8.41], [3.073, 0.894, 0.832], [1.651, 5.3, 5.1], [4.192, 7.691, 3.582], [0.221, 2.15, 0.615], [6.429, 10.62, 8.662], [2.096, 9.35, 0.934], [9.643, 10.197, 6.253], [8.714, 6.57, 1.916], [7.264, 8.042, 5.0], [0.091, 7.859, 1.334], [6.602, 2.891, 6.986], [4.735, 6.041, 1.603], [8.85, 1.215, 8.816], [3.793, 3.624, 6.054], [6.267, 2.626, 9.933], [3.89, 3.903, 0.307], [8.365, 0.797, 3.876], [0.625, 9.074, 9.414], [5.682, 0.053, 0.316], [1.946, 3.714, 2.462], [7.215, 7.626, 0.285], [1.059, 1.059, 7.74], [2.529, 7.419, 6.238], [4.41, 4.184, 3.421], [8.225, 9.799, 10.144], [10.021, 5.795, 4.432], [8.093, 3.861, 4.898], [7.777, 8.268, 7.824], [9.81, 2.134, 6.1], [4.469, 4.932, 8.382], [1.742, 4.075, 7.675], [9.519, 7.044, 9.993], [1.471, 2.397, 5.367], [10.374, 10.395, 1.246]], "Y": [[1.219, 0.229, 10.413], [5.819, 4.338, 5.202], [4.146, 6.273, 10.244], [2.935, 5.845, 2.947], [9.082, 6.388, 7.8]], "Zr": [[3.931, 9.977, 1.502], [1.705, 3.79, 0.525], [6.079, 7.47, 6.692], [3.326, 8.94, 4.799], [7.43, 1.039, 10.257], [0.785, 6.952, 10.444], [4.856, 0.006, 7.247], [6.157, 8.925, 9.944], [8.484, 9.554, 4.548], [8.394, 10.176, 7.855], [8.634, 4.921, 3.193], [10.788, 3.917, 5.219], [4.268, 2.034, 10.452], [2.72, 2.346, 7.375], [1.808, 8.677, 7.834], [7.798, 1.977, 5.614], [0.485, 0.597, 5.799], [5.649, 4.267, 1.712], [6.574, 0.879, 2.694], [3.05, 5.439, 6.842], [9.978, 1.51, 2.249], [8.14, 5.665, 0.097], [0.525, 7.184, 5.162], [6.378, 4.219, 8.516], [0.888, 9.403, 2.639], [9.061, 8.619, 0.882]]}}, "run_times": ["melt and quench on the learned potential PET-MAD-S 1.6 (with VASP's single points, to correct its pressure), 6 runs (98 atoms): 3,653 to 5,943 s each on 4 vCPUs (Intel Xeon).", "r²SCAN+rVV10 relaxation in VASP, 6 runs (98 atoms): 468 to 2,687 s each on 16 vCPUs (AMD EPYC, Intel Xeon).", "r²SCAN response to a field in VASP, 4 runs (98 atoms): 1,773 to 4,096 s each on 16 vCPUs (AMD EPYC, Intel Xeon).", "r²SCAN+rVV10 force constants in VASP, 4 runs (98 atoms): 540 to 1,852 s each on 16 vCPUs (AMD EPYC, Intel Xeon).", "r²SCAN+rVV10 elastic constants in VASP, 6 runs (98 atoms): 884 to 1,646 s each on 16 vCPUs (AMD EPYC, Intel Xeon).", "HSE06 levels in VASP, 4 runs (98 atoms): 309 to 1,028 s each on 16 vCPUs (AMD EPYC).", "r²SCAN optical spectrum in VASP, 4 runs (98 atoms): 950 to 1,566 s each on 16 vCPUs (AMD EPYC)."]}